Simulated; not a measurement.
{"formula": "ScOsO4", "space_group": "P2_1/c", "property": "refractive index and optical absorption", "method": {"name": "r²SCAN by independent particles, moved to HSE06's gap, without excitons, local fields, phonons or spin–orbit coupling", "program": "dft", "known_error": "We have no test on magnets, and in our tests on 54 other crystals with direct gaps over 1.2 eV, it missed the refractive index measured below the gap by 3% on average."}, "notes": ["Spin–orbit coupling, which is left out, may change the gap and this spectrum.", "The onsets share the error of HSE06's gap. In our one test on a magnet of a 4d or 5d metal HSE06's gap was about 2 eV wider than the measured one, and in 44 magnetic insulators of 3d metals it missed by 0.7 eV on average.", "The remaining notes are on the crystal's structure and ground state.", "With spin–orbit coupling a gap in r²SCAN is usually too narrow, so it needn't be nearer the real one than the gap without.", "The magnetic orders were compared without spin–orbit coupling, which is strong on Os, and can change which is lowest.", "r²SCAN can choose the wrong magnetic order, or give one to a crystal that really has none."], "caution": "Some of these results are doubtful; see the notes after them.", "structure": {"cell": {"a": 5.67, "b": 4.68, "c": 5.578, "beta": 112.22}, "sites": [["Sc", "2a", 0, 0, 0], ["Os", "2d", 0.5, 0, 0.5], ["O", "4e", 0.1689, 0.179, 0.3668], ["O", "4e", 0.3644, 0.7102, 0.6704]], "relaxed_in": "r²SCAN", "starting_structure": "a calculated one from the Alexandria database"}, "values": {"refractive_index_at_long_wavelengths": 2.71, "electronic_permittivity": 7.34, "refractive_index_at_589_nm": 3.49, "refractive_index_at_589_nm_by_polarisation": {"nearly perpendicular to the bc plane": 2.87, "along b": 3.61, "at 6° from c": 3.91}, "birefringence_at_long_wavelengths": 0.313, "birefringence_at_589_nm": 1.038, "abbe_number": null, "onset_of_direct_absorption_at_1_per_μm_eV": 2.21, "onset_above_band_gap_eV": 0.1, "onset_of_direct_absorption_at_10_per_μm_eV": 2.23, "direct_absorption_at_589_nm_per_μm": 0, "efficiency_of_an_ideal_solar_cell_0.5_μm_thick_by_direct_absorption_percent": 17.3}, "ground_state": {"method": "r²SCAN", "program": "dft", "energy_above_hull_meV_per_atom": 0, "magnetic_order": "antiferromagnetic"}, "notes_on_the_results": {"notes": ["Every transition is moved up by 1.25 eV, which makes the least direct gap 2.21 eV, as in HSE06. The band gap in HSE06 is 2.11 eV, and without phonons nothing is absorbed between the two.", "The transition across r²SCAN's least direct gap is weak: its Kane energy 2|p|²/m is 0.45 eV, as a mean over polarisations. Several states lie at each end, and the Kane energy is summed over those at one end. The first transition at that point whose mean Kane energy is 1 eV or more lies 2.35 eV higher. But absorption is strong just above that gap, so the transition across the least direct gap doesn't describe the edge.", "Some polarisation reaches 1 per μm at 2.21 eV, and at 2.33 eV all of them do, a spread of 0.12 eV. The first polarisation lies along b and the last nearly perpendicular to the bc plane, 90° apart.", "Up to 9 eV, the mean ε₂, smoothed by 0.1 eV, has peaks of 6.5 at 2.3 eV, 11 at 3.0 eV and 7.1 at 5.0 eV.", "The mean index rises by 0.0744 from 656 to 486 nm, for an Abbe number of 33.7, which doesn't count, since the crystal absorbs at or near those wavelengths.", "Sunlight (AM1.5G) offers 12.3 mA/cm² above the band gap of 2.11 eV, of which a film 500 nm thick on a mirror, with no reflection at its front, absorbs 10.4 by direct transitions. With only the radiative loss of a perfect absorber with that gap, a film's efficiency would be 17.3%. That is as uncertain as the absorption near the edge.", "The shift exceeds the gap that it corrects, so the strength of the absorption near the edge is uncertain. Where that absorption is strong, the index is uncertain too, even at long wavelengths. In a magnet one shift for all transitions is crude, and those within an ion's own shell, which colour many such crystals, are missing. If p, d or f levels of Os form a band edge, spin–orbit coupling mixes them, which can brighten a weak or forbidden transition, though not one that parity forbids, and can shrink the spread between polarisations.", "The remaining notes are on the crystal's structure and ground state.", "Without a U, the gap in r²SCAN of a compound with moments on an open d shell can be several times too narrow."]}, "run_times": {"this_property": ["HSE06 single point with band energies (24 atoms, 24 k-points, bands at 8 k-points, spin-polarised): 66 s on 16 vCPUs (Intel Xeon).", "r²SCAN single point with independent-particle optics (24 atoms, 144 k-points, 72-point k-mesh for the optics, 206 bands, k·p interpolation between the k-points, spin-polarised): 51 s on 16 vCPUs (AMD EPYC).", "r²SCAN single point with independent-particle optics (24 atoms, 144 k-points, 1 k-point for the optics, 70 empty bands, spin-polarised): 24 s on 16 vCPUs (AMD EPYC).", "Together these used 38 vCPU-minutes."]}}